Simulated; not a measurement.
{"formula": "Mg3Ag", "space_group": "Pmmn", "property": "orbital make-up of the electronic states", "method": {"name": "r²SCAN, with Löwdin's projections of the states", "program": "our DFT code", "known_error": "In our tests on 61 crystals, our DFT code and VASP agreed within 0.05 eV on a centre and 1 point on a share nine times in ten, but another choice of orbitals often changes a share by 10 to 60% of itself, and typically moves a centre by 0.1 eV, or by 0.3 for an early metal's d and 0.7 for a metal's p."}, "notes": ["Our DFT code projects the states on free atoms' orbitals, made orthogonal by Löwdin's method, and our own script averages over energy, so counts and shares are approximate.", "A shell's centre is the mean energy of the middle 80% of its filled states, over all its element's atoms, and its marks are the means around their 10% and 90% points. Its count includes its share of the bonds, so a formally empty shell has one too.", "Energies are from the Fermi level, and states are counted down to −12 eV. A shell may have gaps between its marks, so its centre is a mean and needn't be a level. Weight in a distant band can pull a mark far out, and the centre too.", "Densities of states are of both spins, and are converged to about 5%, except beside narrow peaks and in dips. Those at the Fermi level are averaged over about 0.1 eV, so beside a steep edge they take in its tail."], "caution": "Some of these results are doubtful; see the notes after them.", "structure": {"origin_choice": 2, "cell": {"a": 4.854, "b": 6.095, "c": 5.353}, "sites": [["Mg", "2a", 0.25, 0.25, 0.1428], ["Mg", "4e", 0.25, 0.5004, 0.6676], ["Ag", "2b", 0.25, 0.75, 0.1783]], "relaxed_in": "r²SCAN", "starting_structure": "a calculated one from the Open Quantum Materials Database"}, "values": {"filled_shells": {"Ag 4d": {"electrons_per_atom": 9.9, "centre_eV": -5.29, "lower_mark_eV": -5.6, "upper_mark_eV": -4.9}}, "states_at_the_fermi_level_per_eV_per_atom": 0.31, "mean_states_per_eV_per_atom_in_ranges_from_the_fermi_level": {"−1.5 to 0 eV": 0.35, "−0.3 to 0 eV": 0.31, "0 to 0.3 eV": 0.3, "0 to 1.5 eV": 0.28}, "shares_at_the_fermi_level_percent": {"Ag 4d": 2, "the rest": 98}, "states_at_the_fermi_level_per_eV_per_atom_of_its_element": {"Ag 4d": 0.025}}, "ground_state": {"method": "r²SCAN", "program": "our DFT code", "energy_above_hull_meV_per_atom": 24, "magnetic_order": "none"}, "notes_on_the_results": {"notes": ["Within 1.5 eV of the Fermi level the density of states, per eV and atom and averaged over about 0.1 eV, is highest (0.41) at −0.85 eV. Within 1.5 eV of the Fermi level it is lowest (0.24) at +0.75 eV.", "The rest of the states lies in shells that aren't named, such as most elements' outer s, or in no orbital, as between the atoms. At the Fermi level it is so large that the named shells are a poor description. Most metals' empty p shells aren't projected on, so their neighbours' counts and shares take in part of that weight.", "The remaining notes are on the crystal's structure and ground state.", "Another structure of this formula, one built by analogy with a form of Mg₃Au, in space group P-3c1, lies 18 meV per atom below the crystal."]}, "run_times": {"this_property": ["Our DFT code, r²SCAN single point with density of states (8 atoms, 336 k-points, 1,848-point k-mesh for the density of states): 34 s on 16 vCPUs (Intel Xeon)."]}}